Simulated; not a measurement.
{"formula": "Sr2LaV3O9", "space_group": "C2/m", "property": "refractive index and optical absorption", "method": {"name": "r²SCAN+U by independent particles, moved to HSE06's gap, without excitons, local fields, phonons or spin–orbit coupling", "program": "dft", "known_error": "We have no test on magnets, and in our tests on 54 other crystals with direct gaps over 1.2 eV, it missed the refractive index measured below the gap by 3% on average."}, "notes": ["HSE06 can hold up moments and open a false gap in a compound that is really a metal, as many with one d electron or a mixed valence are.", "The onsets share the error of HSE06's gap. In our tests on seven magnetic oxides of Ti or V, HSE06's gap was 0.9 to 2.2 eV wider than the measured one.", "The remaining notes are on the crystal's structure and ground state.", "In our tests on oxides, the gap in r²SCAN with a U missed measured ones by 0.5 eV on average, and was about as often too wide as too narrow.", "r²SCAN+U can choose the wrong magnetic order, or give one to a crystal that really has none.", "With a U, an order of the d orbitals can distort a crystal far more than it really does."], "caution": "Some of these results are doubtful; see the notes after them.", "structure": {"cell": {"a": 9.416, "b": 5.525, "c": 6.722, "beta": 91.05}, "sites": [["Sr", "4i", 0.3333, 0, 0.3314], ["La", "2a", 0, 0, 0], ["V", "2c", 0, 0, 0.5], ["V", "4i", 0.3329, 0, 0.8275], ["O", "2b", 0, 0.5, 0], ["O", "4e", 0.25, 0.25, 0], ["O", "4i", 0.1754, 0, 0.67], ["O", "8j", 0.0761, 0.2457, 0.3239]], "relaxed_in": "r²SCAN+U (U = 1 eV on V)", "starting_structure": "a guess, made by putting other elements into another crystal's structure, and relaxing or resizing it with learned potentials"}, "values": {"refractive_index_at_long_wavelengths": 2.71, "electronic_permittivity": 7.36, "refractive_index_at_589_nm": 3.21, "refractive_index_at_589_nm_by_polarisation": {"at 8° from a": 1.46, "along b": 3.13, "nearly perpendicular to the ab plane": 4.55}, "birefringence_at_long_wavelengths": 0.4, "birefringence_at_589_nm": 3.09, "abbe_number": null, "onset_of_direct_absorption_at_1_per_μm_eV": 1.7, "onset_above_band_gap_eV": 0.38, "onset_of_direct_absorption_at_10_per_μm_eV": 1.74, "direct_absorption_at_589_nm_per_μm": 30, "efficiency_of_an_ideal_solar_cell_0.5_μm_thick_by_direct_absorption_percent": 22.1}, "ground_state": {"method": "r²SCAN+U", "program": "dft", "energy_above_hull_meV_per_atom": 8, "magnetic_order": "antiferromagnetic"}, "notes_on_the_results": {"notes": ["Every transition is moved up by 0.96 eV, which makes the least direct gap 1.43 eV, as in HSE06. The band gap in HSE06 is 1.32 eV, and without phonons nothing is absorbed between the two.", "The transition across r²SCAN+U's least direct gap is forbidden or nearly so: its Kane energy 2|p|²/m is under 0.01 eV. No transition at that point up to 3.0 eV higher has a mean Kane energy of 1 eV.", "Some polarisation reaches 1 per μm at 1.70 eV, and at 1.84 eV all of them do, a spread of 0.15 eV. The first polarisation lies perpendicular to the bc plane and the last at 5° from c, 87° apart.", "Up to 8 eV, the mean ε₂, smoothed by 0.1 eV, has peaks of 9.8 at 1.8 eV, 11 at 2.2 eV, 2.7 at 2.9 eV and 5.6 at 6.0 eV.", "Light of 589 nm lies above the direct gap, so the index there is the real part of a complex one, which we haven't tested and which can change fast with the wavelength. The mean index doesn't rise from 656 nm to 486, where it is 2.55 and 1.39, so it has no Abbe number.", "Sunlight (AM1.5G) offers 35.4 mA/cm² above the band gap of 1.32 eV, of which a film 500 nm thick on a mirror, with no reflection at its front, absorbs 23.7 by direct transitions. With only the radiative loss of a perfect absorber with that gap, a film's efficiency would be 22.1%. That is as uncertain as the absorption near the edge.", "The shift exceeds the gap that it corrects, so the strength of the absorption near the edge is uncertain. Where that absorption is strong, the index is uncertain too, even at long wavelengths. In a magnet one shift for all transitions is crude, and those within an ion's own shell, which colour many such crystals, are missing. r²SCAN+U misplaces the f levels of La, so the transitions from or to them are unreliable.", "The remaining notes are on the crystal's structure and ground state.", "The crystal's relaxation began in space group P-3m1 with 15 atoms in the primitive cell, and didn't keep that symmetry."]}, "run_times": {"this_property": ["HSE06 single point with band energies (30 atoms, 30 k-points, bands at 5 k-points, spin-polarised): 2.9 min on 16 vCPUs (AMD EPYC).", "r²SCAN+U single point with independent-particle optics, 2 runs (30 atoms, 128 k-points, spin-polarised): 1.8 min (1 k-point for the optics, 108 empty bands) and 1.8 h (154 empty bands, k·p interpolation between the k-points) on 16 vCPUs (AMD EPYC).", "Together these used 31 vCPU-hours."]}}